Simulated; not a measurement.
{"material": "amorphous Zr₄₉Nb₄₀Hf₁₁ oxide", "family": "optical oxide films and glasses", "design": {"base": "Zr", "second": "Hf", "second_percent": 11, "third": "Nb", "third_percent": 40, "fourth": null, "fourth_percent": 0}, "nominal_atomic_percent": {"Hf": 3.44, "Nb": 12.5, "O": 68.75, "Zr": 15.31}, "method": "One cell of this glass, which learned potentials quenched from the melt and DFT then relaxed. One cell's values scatter about the glass's. Springs kept the hot anions from pairing. So fast a quench leaves more disorder than a real glass has, and the composition may really crystallise or unmix. VASP then calculated the cells in r²SCAN+rVV10 at one k-point, without spin. A cell counts as relaxed if no force is over 0.15 eV/Å. A learned potential proposes how the ions follow a strain or a field, and directions in which it slides are pinned. That can leave one cell's modulus a fifth too high. The moduli are Voigt's averages, an upper bound. Neighbours are counted within 1.32 times the cation's usual distance to its three nearest anions, and their means are over the cations. The mean bond length averages each kind of bond's median. The formation energy is from the elements' crystals and molecules, whose runs had their own cutoff and k-meshes, with no correction. The electrons' responses are plain r²SCAN's. The spectrum is of independent electrons on a finer mesh, with the empty bands raised by HSE06's shift. Tauc's line is fitted where α is 30,000 to 200,000 per cm, and no gap is given where it ends well below the cells' lowest transitions. The index is at 633 nm, from ε∞ in a finite field, with that spectrum's dispersion.", "check_against_measurements": {"summary": "Against measurements on dense films and bulk glasses of oxides and oxynitrides, this method's mean error, and its root-mean-square error in a change, were: density 1% low and 5% (45 cases); Young's modulus 18% low and 21% (29 cases); index 1% high and 3% (34 cases); dielectric constant κ 3% low and 37% (76 cases); Tauc gap 13% low and 23% (31 cases, and 1 with no value). Over amorphous materials of all sorts, they were 1% high and 2% for 50 bond lengths, and 1% high and 13% for 53 coordination numbers. No formation energy or thermal conductivity was compared.", "properties": {"density": {"bar": "met", "least_change_taken_as_resolved": "12%"}, "Young's modulus": {"bar": "missed, with an error in a change of 21% (23% among films), against a bar of 11% and 64% for predicting no change", "least_change_taken_as_resolved": "26%"}, "refractive index": {"bar": "missed, with an error in a change of 4.1% among films, against a bar of 3.5% and 19% for predicting no change", "least_change_taken_as_resolved": "7%"}, "dielectric constant κ": {"bar": "missed, with an error in a change of 37% (45% among films), against a bar of 15% and 90% for predicting no change", "least_change_taken_as_resolved": "57%"}, "Tauc gap": {"bar": "missed, with an error in a change of 23%, against a bar of 9% and 39% for predicting no change", "least_change_taken_as_resolved": "26%"}, "mean bond length": {"bar": "missed, with an error in a change of 2.7% among films, against a bar of 2% and 22% for predicting no change", "least_change_taken_as_resolved": "4%"}, "mean coordination number": {"bar": "missed, with an error in a change of 13% (15% among films), against a bar of 10% and 69% for predicting no change", "least_change_taken_as_resolved": "17%"}}}, "known_limit": "In the comparison with measurements, five of nine films with much La or Zr had a calculated κ of 1.6 to 1.8 times the measured one, though two of LaLuO₃ had a third too little. So a rise in κ that comes from adding either may not be real.", "atoms_in_the_cell": {"Hf": 3, "Nb": 14, "O": 71, "Zr": 15}, "density_g_per_cm3": 5.252, "youngs_modulus_gpa": 106.938, "mean_coordination": 6.125, "mean_bond_length_angstrom": 2.066, "formation_energy_ev_per_atom": -3.279, "bulk_modulus_gpa": 77.458, "shear_modulus_gpa": 42.105, "failures": [], "structure_from_the_learned_potential": {"cubic_cell_side_angstrom": 11.133, "positions_angstrom": {"Hf": [[9.345, 7.208, 2.063], [8.555, 10.24, 2.102], [6.78, 8.471, 6.439]], "Nb": [[2.854, 8.026, 2.546], [0.553, 9.289, 0.184], [8.981, 6.205, 7.121], [9.507, 3.536, 9.04], [1.982, 9.39, 6.46], [1.015, 4.7, 6.375], [2.523, 1.507, 5.0], [4.971, 11.073, 7.197], [8.114, 0.204, 7.769], [2.739, 2.748, 1.958], [2.475, 7.438, 9.411], [5.484, 0.67, 0.483], [5.607, 3.009, 3.256], [4.128, 6.702, 5.231]], "O": [[2.009, 7.768, 7.656], [5.046, 4.016, 7.905], [8.379, 2.27, 8.016], [6.396, 1.471, 3.892], [4.59, 3.562, 1.578], [8.518, 10.688, 9.303], [2.447, 9.113, 10.228], [10.823, 3.468, 7.267], [1.648, 6.908, 3.462], [4.387, 10.771, 10.602], [0.744, 10.961, 10.56], [10.863, 3.896, 10.518], [3.1, 8.224, 5.215], [9.956, 5.621, 3.289], [3.61, 9.911, 7.868], [4.57, 0.987, 2.137], [8.849, 7.865, 6.144], [1.354, 10.792, 7.709], [5.086, 7.026, 6.905], [9.424, 8.637, 3.497], [3.952, 1.243, 8.366], [1.634, 1.858, 9.14], [2.01, 4.827, 7.965], [8.171, 3.521, 10.366], [9.553, 0.022, 3.71], [10.01, 9.197, 0.986], [2.937, 5.411, 5.654], [3.421, 3.839, 10.284], [5.694, 6.296, 1.109], [7.691, 8.404, 1.523], [9.917, 5.56, 8.77], [0.318, 9.085, 5.817], [10.279, 0.969, 1.386], [4.235, 6.719, 9.566], [8.931, 6.054, 0.289], [7.205, 3.58, 2.154], [0.52, 1.278, 5.271], [6.341, 1.255, 7.672], [6.249, 7.464, 4.726], [2.519, 10.695, 5.129], [6.354, 9.928, 7.928], [0.612, 3.13, 1.898], [4.466, 9.192, 2.772], [5.841, 2.075, 10.51], [7.622, 4.724, 8.159], [7.407, 7.189, 7.994], [4.311, 6.646, 3.319], [9.882, 0.213, 6.884], [8.475, 5.106, 5.794], [9.42, 2.955, 3.825], [0.086, 6.647, 1.319], [0.946, 4.081, 4.538], [4.389, 1.043, 5.6], [6.167, 4.27, 4.441], [2.466, 4.694, 1.724], [1.599, 9.295, 1.776], [10.34, 1.794, 9.334], [7.892, 10.181, 6.063], [0.248, 7.935, 9.977], [5.29, 9.835, 5.652], [7.645, 6.132, 2.662], [3.19, 7.249, 0.974], [2.347, 1.681, 0.494], [3.65, 2.829, 3.859], [1.832, 5.947, 10.363], [6.92, 9.878, 3.379], [7.15, 0.025, 0.967], [5.938, 4.836, 10.251], [1.837, 1.381, 3.159], [10.934, 6.074, 6.446], [2.156, 2.572, 6.575]], "Zr": [[5.295, 10.843, 3.88], [9.648, 9.724, 5.194], [10.779, 1.674, 3.313], [10.91, 5.969, 10.577], [3.978, 5.346, 0.319], [0.772, 5.213, 2.869], [6.576, 2.984, 8.86], [7.246, 5.012, 0.689], [3.145, 3.23, 8.489], [6.157, 7.734, 2.716], [0.294, 1.918, 0.002], [5.848, 5.884, 8.447], [0.286, 1.452, 7.42], [8.269, 4.528, 3.88], [2.666, 0.003, 9.413]]}}, "structure_relaxed_by_dft": {"cubic_cell_side_angstrom": 11.112, "positions_angstrom": {"Hf": [[9.34, 7.211, 2.053], [8.556, 10.23, 2.092], [6.766, 8.454, 6.411]], "Nb": [[2.839, 8.026, 2.549], [0.557, 9.263, 0.184], [8.966, 6.197, 7.113], [9.476, 3.543, 9.009], [2.004, 9.361, 6.453], [1.016, 4.679, 6.36], [2.522, 1.519, 4.995], [4.948, 11.066, 7.185], [8.07, 0.171, 7.775], [2.722, 2.712, 1.943], [2.479, 7.43, 9.409], [5.475, 0.668, 0.487], [5.59, 3.005, 3.262], [4.136, 6.672, 5.207]], "O": [[2.032, 7.743, 7.646], [5.045, 4.022, 7.885], [8.353, 2.262, 8.006], [6.396, 1.466, 3.88], [4.574, 3.539, 1.579], [8.512, 10.655, 9.309], [2.442, 9.113, 10.23], [10.79, 3.46, 7.253], [1.649, 6.885, 3.461], [4.399, 10.755, 10.558], [0.71, 10.937, 10.529], [10.846, 3.887, 10.486], [3.099, 8.201, 5.188], [9.941, 5.618, 3.282], [3.608, 9.886, 7.866], [4.548, 0.989, 2.14], [8.832, 7.867, 6.139], [1.351, 10.77, 7.713], [5.066, 7.03, 6.894], [9.414, 8.632, 3.487], [3.915, 1.248, 8.342], [1.612, 1.876, 9.14], [2.002, 4.836, 7.956], [8.166, 3.515, 10.367], [9.52, 0.033, 3.716], [9.994, 9.174, 0.978], [2.94, 5.383, 5.643], [3.443, 3.816, 10.274], [5.688, 6.296, 1.088], [7.689, 8.395, 1.501], [9.928, 5.568, 8.747], [0.336, 9.063, 5.822], [10.239, 0.95, 1.381], [4.239, 6.723, 9.557], [8.931, 6.054, 0.279], [7.182, 3.581, 2.157], [0.511, 1.261, 5.262], [6.308, 1.255, 7.685], [6.226, 7.435, 4.711], [2.521, 10.684, 5.134], [6.35, 9.917, 7.912], [0.622, 3.109, 1.875], [4.453, 9.185, 2.761], [5.827, 2.076, 10.5], [7.661, 4.715, 8.15], [7.387, 7.178, 7.971], [4.299, 6.636, 3.292], [9.848, 0.194, 6.89], [8.427, 5.124, 5.778], [9.401, 2.961, 3.809], [0.108, 6.648, 1.315], [0.963, 4.04, 4.52], [4.386, 1.062, 5.588], [6.136, 4.278, 4.444], [2.461, 4.679, 1.719], [1.583, 9.295, 1.791], [10.297, 1.782, 9.309], [7.862, 10.175, 6.031], [0.271, 7.907, 9.945], [5.277, 9.819, 5.644], [7.63, 6.128, 2.641], [3.176, 7.254, 0.968], [2.356, 1.638, 0.476], [3.632, 2.827, 3.847], [1.859, 5.922, 10.356], [6.919, 9.839, 3.375], [7.135, 0.024, 0.964], [5.939, 4.825, 10.221], [1.824, 1.36, 3.154], [10.915, 6.053, 6.399], [2.141, 2.577, 6.567]], "Zr": [[5.298, 10.812, 3.869], [9.634, 9.713, 5.198], [10.749, 1.658, 3.319], [10.906, 5.95, 10.559], [3.96, 5.337, 0.334], [0.773, 5.194, 2.867], [6.562, 2.991, 8.858], [7.25, 5.004, 0.679], [3.127, 3.236, 8.479], [6.154, 7.719, 2.686], [0.273, 1.903, 11.096], [5.826, 5.892, 8.437], [0.266, 1.428, 7.416], [8.251, 4.537, 3.868], [2.651, 0.014, 9.423]]}}, "run_times": ["melt and quench on the learned potential PET-MAD-S 1.6 (with VASP's single points, to correct its pressure), 6 runs (96 to 103 atoms): 7,129 to 8,699 s each on 4 vCPUs (AMD EPYC).", "r²SCAN+rVV10 relaxation in VASP, 6 runs (96 to 103 atoms): 527 to 1,075 s each on 16 vCPUs (AMD EPYC, Intel Xeon).", "r²SCAN response to a field in VASP, 4 runs (96 to 99 atoms): 1,269 to 3,172 s each on 16 vCPUs (AMD EPYC, Intel Xeon).", "r²SCAN+rVV10 force constants in VASP, 4 runs (96 to 99 atoms): 494 to 637 s each on 16 vCPUs (AMD EPYC, Intel Xeon).", "r²SCAN+rVV10 elastic constants in VASP, 6 runs (96 to 103 atoms): 1,058 to 2,131 s each on 16 vCPUs (AMD EPYC, Intel Xeon).", "HSE06 levels in VASP, 4 runs (96 to 99 atoms): 171 to 332 s each on 16 vCPUs (AMD EPYC, Intel Xeon).", "r²SCAN optical spectrum in VASP, 4 runs (96 to 99 atoms): 938 to 1,272 s each on 16 vCPUs (AMD EPYC).", "r²SCAN response to a field in VASP (again, by damped steps, as the Born charges had missed their sum rule) (99 atoms): 8,386 s on 16 vCPUs (AMD EPYC)."]}